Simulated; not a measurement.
{"formula": "MgNi14Ir", "space_group": "Amm2", "property": "Mössbauer parameters", "of": {"nucleus": "193Ir"}, "method": {"name": "r²SCAN", "program": "dft", "known_error": "These runs use the DFT code's usual PAW data, as the ground state did."}, "notes": ["The hyperfine field rests on the calculated magnetic order, leaves out its orbital and dipolar parts, which can be as large, and isn't given as a value. It has hardly been tested at this nucleus, and may be several times off.", "Spin–orbit coupling is left out, which can move the gradients at and beside Ir. In our tests it moved some heavy elements' by next to nothing, and Bi's in Bi₂Se₃ by over half.", "The gradients are those of the magnetic state, whose order, uneven filling of the orbitals or slight distortion can give a site a gradient or an asymmetry that the structure's symmetry forbids.", "Where the asymmetry is near 1, the signs and Vzz's axis say little.", "The remaining notes are on the crystal's structure and ground state.", "r²SCAN can give a metal moments that are too large, or that the real one lacks, and can choose the wrong order."], "structure": {"cell": {"a": 8.175, "b": 5.018, "c": 8.669}, "sites": [["Mg", "2a", 0, 0, 0], ["Ni", "2b", 0.5, 0, 0.1671], ["Ni", "2b", 0.5, 0, 0.666], ["Ni", "4c", 0.251, 0, 0.332], ["Ni", "4c", 0.257, 0, 0.832], ["Ni", "4d", 0, 0.2498, 0.2497], ["Ni", "4e", 0.5, 0.2478, 0.415], ["Ni", "8f", 0.2578, 0.2489, 0.5844], ["Ir", "2a", 0, 0, 0.4998]], "relaxed_in": "r²SCAN", "starting_structure": "a calculated one from the Alexandria database"}, "values": {"sites": {"Ir": {"isomer_shift_mm_per_s": 1.2, "quadrupole_splitting_mm_per_s": 0.68, "Vzz_1e21_V_per_m2": 4.01, "asymmetry": 0.82, "Vzz_axis": "along b (towards a neighbouring Mg)", "contact_hyperfine_field_T": null}}}, "ground_state": {"method": "r²SCAN", "program": "dft", "energy_above_hull_meV_per_atom": 71, "magnetic_order": "ferromagnetic"}, "notes_on_the_results": {"notes": ["The parameters are for atoms at rest. Velocities are for the γ ray of 73 keV. The splitting has the sign of eQVzz, for the ground level's tabulated quadrupole moment Q of +751 mb (Stone, IAEA, INDC(NDS)-0833, 2021).", "At Ir the calculation gives a contact hyperfine field of −40.4 T, counted as positive along the crystal's net spin moment.", "By Löwdin's projections in the DFT code, Ir's d orbitals hold 8.27 electrons, and dxy + dx²−y² − (dxz + dyz)/2 − dz² is −0.25, with z along the axis of Vzz. These counts move charge from anions to cations, so they compare only between sites with like neighbours, and to about 0.03 electron. A positive imbalance makes Vzz more positive, but uneven p orbitals, which aren't counted, often outweigh it.", "The isomer shift is against Ir metal, from the density at the nucleus by a straight line that is fitted to the measured shifts of 7 sites. So few sites make the known error itself unsure, and five of them are complex ions, which we calculated in salts of our own choice."]}, "run_times": {"this_property": ["r²SCAN single point with electric field gradients (16 atoms, 1,024 k-points, spin-polarised): 4.5 min on 16 vCPUs (Intel Xeon).", "r²SCAN single point with electric field gradients on a coarser k-mesh as a check (16 atoms, 480 k-points, spin-polarised): 2.1 min on 16 vCPUs (Intel Xeon).", "r²SCAN single point (16 atoms, 1,200 k-points, spin-polarised): 13 min on 16 vCPUs (Intel Xeon).", "Together these used 5.3 vCPU-hours."]}}